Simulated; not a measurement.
{"formula": "SrCa8As6", "space_group": "R-3", "property": "point defect", "of": {"defect": "Li on Ca's site", "site": ["Ca", "18f", 0.0006, 0.335, 0.7816]}, "method": {"name": "HSE06 supercell at one k-point, with the atoms held where r²SCAN+rVV10 left them after a search in PBEsol, and corrected for its size", "program": "VASP 6.6.1, with our DFT code for the band gap and the permittivities, and pydefect 0.10.1 for the correction"}, "notes": ["Charges from +1 to −1 were calculated, in a supercell of 60 atoms whose images lie 12.0 Å apart. There, at one mean-value k-point, away from Γ, VASP relaxed twelve defect structures with PBEsol, and then, with r²SCAN+rVV10, the best at each charge that the defect held. A relaxation stops, often at its first step in the second functional, once it is predicted to gain under 4 meV more in the first or 8 meV in the second, and that gain is counted. One that runs out of steps may have up to 50 meV left. The size correction (after Kumagai and Oba) uses a static permittivity of 12.7 to 16.7 by axis. Of two sites it is on the one that is lowest at a charge of −1, by 0.66 eV in PBEsol. Its other charges were started only there, and on another site its levels may differ.", "Only the nearest neighbours are listed, so longer bonds may be left out.", "A shallow level's depth isn't the hybrid's own, since the model takes its mass and permittivity from the study in r²SCAN.", "The remaining notes are on the crystal's structure and ground state.", "The gap in r²SCAN+rVV10 is typically 20 to 30% too narrow, by our tests."], "caution": "Some of these results are doubtful; see the notes after them.", "values": {"host_band_gap_eV": 2.05, "stable_charges": [0, -1], "transition_levels": [{"charges": "0/-1", "above_valence_band_eV": 0.04, "below_conduction_band_eV": 2.01, "kind": "shallow acceptor"}]}, "structure": {"cell": {"a": 8.282, "c": 21.805}, "sites": [["Sr", "3a", 0, 0, 0], ["Ca", "6c", 0, 0, 0.333], ["Ca", "18f", 0.0006, 0.335, 0.7816], ["As", "18f", 0.0008, 0.3375, 0.9224]], "relaxed_in": "r²SCAN+rVV10", "starting_structure": "a calculated one from the Alexandria database"}, "ground_state": {"method": "r²SCAN+rVV10", "program": "our DFT code", "energy_above_hull_meV_per_atom": 20, "magnetic_order": "none"}, "notes_on_the_results": {"notes": ["VASP then ran HSE06 on two of the defect's structures and on the perfect cell, with the atoms held. Those are the states that were stable in r²SCAN or might become so, and the hybrid hasn't tested any other charge. The valence-band top is the perfect cell's highest level, moved by r²SCAN's step from its k-point to the true top, and the gap of 2.0 eV is HSE06's by our DFT code.", "As the Fermi level rises through the gap, the defect's charge goes from 0 to −1. (0/−1) is shallow: no deeper state of its hole was found, and a hydrogen-like model with a calculated band mass of 0.56 free-electron masses binds it by roughly 0.039 eV. No positive state was found to be stable in the gap.", "Counting from the valence-band top, the study from r²SCAN+rVV10's energies, in the same gap, has (0/−1) shallow, about 0.039 eV from the valence-band top by a hydrogen-like model.", "At a charge of −1, it has 3 As at 2.67 to 2.73 Å, where Ca had 4 As at 2.86 to 3.07 Å (of which 1 As is now 3.82 Å away), and lies 0.4 Å off the site.", "In HSE06 some of the charge is in a band at a charge of 0, so that state is left out.", "These further numbers aren't settled. A state at a charge of 0 isn't counted, since some of the charge is in a band. If it is counted, then by HSE06's own states, at 0 and −1, (0/−1) lies 0.14 eV above the valence-band top. The energy of so spread a hole depends on the cell. At its one k-point, the perfect crystal's highest filled level lies 0.12 eV below the valence-band top, and the hole gains up to 0.08 eV by exchange with itself."], "on_the_method": {"known_error": "Only two deep acceptors' levels were checked, which were 0.06 and 0.13 eV deeper than measured."}}, "run_times": {"this_property": ["Our DFT code, r²SCAN single point, 2 runs (15 atoms): 11 s (3×3×3 k-mesh) and 18 s (98 k-points) on 4 vCPUs (AMD EPYC).", "Our DFT code, r²SCAN single point with band energies, 2 runs (15 atoms, 3×3×3 k-mesh): 10 s (bands at 31 k-points) and 11 s (bands at 44 k-points) on 16 vCPUs (AMD EPYC).", "Our DFT code, r²SCAN single point with band energies (15 atoms, 3×3×3 k-mesh, bands at 7 k-points): 15 s on 4 vCPUs (AMD EPYC).", "Our DFT code, HSE06 single point with band energies (15 atoms, 3×3×3 k-mesh, bands at 4 k-points): 1.8 min on 16 vCPUs (AMD EPYC).", "Our DFT code, r²SCAN single point with band energies (15 atoms, 4×4×4 k-mesh, bands at 4 k-points): 9 s on 4 vCPUs (AMD EPYC).", "Our DFT code, r²SCAN DFPT Γ-point phonons, permittivity and Born charges with their ground state (15 atoms, 50 k-points, further k-points of its own for the field's response): 70 s on 16 vCPUs (Intel Xeon).", "pydefect, finite-size charge corrections, 12 runs: 2 to 4 s each on 4 vCPUs, summing to 31 s.", "Its runs, timed or not, include those on the perfect crystal, and the semilocal search for the defect's structures."]}}